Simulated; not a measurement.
{"reaction": "[BMe2Cl]2 → 2 BMe2Cl", "what": "Splitting the dimer of chlorodimethylborane, in the gas", "ligands": {"Me": "methyl"}, "about": "Each species is calculated as one uncharged molecule in vacuum, in its lowest form found, whatever its form in a real solid, liquid or vapour. Molecules are chosen to fill series, and some have never been made.", "series": ["Splitting the dimer of MMe2Cl, in the gas", "Splitting the dimer of BMe2Z, in the gas"], "method": {"program": "The DFT code, in Gaussian basis sets, with all electrons and scalar relativity (X2C).", "structures": "Shapes, conformers and spins were searched with the learned potential OrbMol-v2. The lowest few of each spin were then relaxed in PBE0-D3(BJ), which also gave the harmonic vibrations. That used x2c-TZVPPall on C and H, and the energies' basis on other atoms.", "energies": "Single points on those structures, each with a search for lower electronic states, in x2c-TZVPPall (quadruple zeta from K on) with added diffuse functions, and with no counterpoise correction. Open shells are unrestricted, and so is a singlet where that lowers it. Each species has the spin that is lowest in ωB97M-V, which is the main method. ωB97M(2) is a double hybrid.", "CCSD(T)": "On restricted Hartree–Fock orbitals, in x2c-TZVPPall, plus MP2's change on going to x2c-QZVPPall with added diffuse functions. Hf to Hg instead have cc-pwCVTZ-PP and cc-pwCVQZ-PP, with core potentials. The valence is correlated, with any shells just under it, and the rest is frozen. It isn't extrapolated to a complete basis.", "thermal_terms": "An ideal gas at 1 bar, of rigid rotors with PBE0-D3(BJ)'s unscaled harmonic vibrations. The entropy of modes under about 100 cm⁻¹ is damped by Grimme's formula. Only one conformer counts, so entropies and free energies of floppy molecules are rough. All the methods share these terms, and the spin–orbit shift.", "charges_and_bond_orders": "Intrinsic charges and spin populations come from the DFT code's own form of intrinsic atomic orbitals, and bond orders are Wiberg–Mayer indices in similar orbitals.", "spin_orbit_coupling": "Only degenerate radicals' first-order lowering is counted, from their PBE0 orbitals, or for a free atom from the DFT code's built-in PBE atom."}, "check_against_measurements": "This reaction counts as unchecked, as the check had too few cases like it. On 20 measured enthalpies of splitting dimers (halides of Li, Na, K, Al, Ga, In, Sn and Fe, and Al2Me6), ωB97M-V is off by a mean of 5 kJ/mol (3.1%), and passes the marks that were set beforehand.", "check_of_the_search": "Of 139 random reactions that were searched again, with 2.5 times the effort and other random starts, 0 of 263 species and 2 of 32 saddles came out over 4 kJ/mol lower. The largest fall in a barrier was 41 kJ/mol (13%). The reaction enthalpies moved by a mean of 0.1 kJ/mol (0.04%). That leaves out 1 whose repeat hadn't ended.", "products_less_reactants": {"enthalpy_at_298_K_kJ_per_mol": {"ωB97M-V": 13.3, "PBE0-D3(BJ)": 11.0, "r²SCAN-D4": 11.6, "ωB97M(2)": 10.9, "CCSD(T)": 12.1}, "agreement": "The 5 values agree on its sign. They span 2 kJ/mol, or 18% of ωB97M-V's.", "its_parts_kJ_per_mol": {"ωB97M-V electronic energy": 18.3, "spin–orbit shift": 0.0, "PBE0-D3(BJ) zero-point energy": -1.4, "heating to 298 K": -3.6}, "PBE0-D3(BJ)_entropy_at_298_K_J_per_mol_K": 139, "ωB97M-V_Gibbs_energy_at_1_bar_kJ_per_mol": {"298 K": -28, "500 K": -62, "700 K": -96}, "D3(BJ)_dispersion's_part_of_PBE0's_value_kJ_per_mol": 14.4}, "ceilings_on_the_rate": {"method": "A rough ceiling, as no path was searched: the equilibrium constant, times the rate at which the two products would rejoin if every collision of hard spheres 5 Å across did so, and at most kT/h. A barrier to rejoining, a change of spin or the need to line up makes the real rate lower, perhaps by powers of ten. It's the forward rate alone, in the high-pressure limit, so a small molecule at a reactor's pressure can be far slower, and a surface far faster. The rates aren't checked against measurements, and an error of 10 kJ/mol changes one 8-fold at 300 °C. The methods share their entropies, whose error can be tenfold too, and isn't in the spread.", "200 °C": "In every method it's at the cap that kT/h sets, 10^13.0 per s, so the energies don't limit it.", "300 °C": "In every method it's at the cap that kT/h sets, 10^13.1 per s, so the energies don't limit it.", "400 °C": "In every method it's at the cap that kT/h sets, 10^13.1 per s, so the energies don't limit it."}, "species": [{"species": "[BMe2Cl]2", "name": "chlorodimethylborane dimer", "formula": "C4H12B2Cl2", "spin": "singlet", "starts_relaxed": {"by the learned potential": 48, "by DFT, until clearly higher": 6}, "in_PBE0-D3(BJ)": {"bonds_to_the_centre": [{"ligand": "Me", "count": 4, "distances_Å": {"B–C": 1.555}, "bond_order": 1.04, "relaxed_force_constant_N_per_m": 385, "ligand's_intrinsic_charge_e": -0.11}, {"ligand": "Cl", "count": 2, "distances_Å": {"B–Cl": 1.784}, "bond_order": 1.15, "relaxed_force_constant_N_per_m": 284, "ligand's_intrinsic_charge_e": -0.12}], "angles_degrees": {"C–B–C": [126], "C–B–Cl": [117]}, "distance_between_the_centres_Å": 3.609, "bond_order_between_the_centres": 0.0, "centre's_charge_e": {"intrinsic": 0.34, "Bader": 2.02}, "dipole_moment_D": 0.09, "highest_filled_level_eV": -8.29, "orbital_gap_eV": 7.5, "zero_point_energy_kJ_per_mol": 411.3, "entropy_at_298_K_J_per_mol_K": 491, "strongest_harmonic_infrared_bands_[cm⁻¹,km/mol]": [[928, 80], [1102, 322], [1172, 68], [1323, 89], [1339, 284]], "atoms_Å": "B 0.000 0.000 0.000; C 1.118 -0.166 1.068; H 0.898 -0.934 1.810; H 2.026 -0.491 0.542; H 1.360 0.771 1.570; C -0.288 1.292 -0.818; H -1.354 1.440 -0.996; H 0.172 1.178 -1.808; H 0.130 2.190 -0.361; Cl -0.941 -1.453 -0.430; B -2.959 -0.526 1.998; C -4.141 -0.447 0.990; H -3.942 0.233 0.160; H -5.008 -0.034 1.522; H -4.433 -1.422 0.599; C -2.555 -1.781 2.824; H -1.494 -1.804 3.075; H -3.098 -1.736 3.777; H -2.837 -2.715 2.337; Cl -2.091 0.992 2.350"}}, {"species": "BMe2Cl", "name": "chlorodimethylborane", "formula": "C2H6BCl", "spin": "singlet", "starts_relaxed": {"by the learned potential": 16, "by DFT, until clearly higher": 1}, "in_PBE0-D3(BJ)": {"bonds_to_the_centre": [{"ligand": "Me", "count": 2, "distances_Å": {"B–C": 1.557}, "bond_order": 1.04, "relaxed_force_constant_N_per_m": 382, "ligand's_intrinsic_charge_e": -0.11}, {"ligand": "Cl", "count": 1, "distances_Å": {"B–Cl": 1.772}, "bond_order": 1.2, "relaxed_force_constant_N_per_m": 308, "ligand's_intrinsic_charge_e": -0.12}], "angles_degrees": {"C–B–C": [124], "C–B–Cl": [118]}, "centre's_charge_e": {"intrinsic": 0.34, "Bader": 2.02}, "dipole_moment_D": 1.64, "highest_filled_level_eV": -8.29, "orbital_gap_eV": 7.57, "zero_point_energy_kJ_per_mol": 204.9, "entropy_at_298_K_J_per_mol_K": 315, "strongest_harmonic_infrared_bands_[cm⁻¹,km/mol]": [[909, 24], [1102, 213], [1170, 41], [1322, 41], [1341, 138]], "atoms_Å": "B 0.000 0.000 0.000; C -0.277 -1.231 0.911; H -1.266 -1.620 0.631; H -0.326 -0.994 1.974; H 0.431 -2.046 0.743; C 0.705 -0.081 -1.386; H 0.410 0.709 -2.077; H 1.781 0.044 -1.207; H 0.584 -1.056 -1.861; Cl -0.519 1.593 0.576"}}], "notes_on_the_results": {"remarks": ["The lowest dimer found is a loose pair, with no bonded bridge."]}, "run_times": ["search over shapes, conformers and spins, with the learned potential OrbMol-v2, 2 runs (10 to 20 atoms): 16 to 150 s each on 4 vCPUs (AMD EPYC).", "PBE0-D3(BJ) relaxations and vibrations, in the DFT code (20 atoms): 386 s on 8 vCPUs (AMD EPYC).", "single points in four functionals, with PBE0's charges and bond orders, in the DFT code (20 atoms): 97 s on 8 vCPUs (AMD EPYC).", "PBE0-D3(BJ) relaxations and vibrations, in the DFT code (10 atoms): 49 s on 4 vCPUs (AMD EPYC).", "single points in four functionals, with PBE0's charges and bond orders, in the DFT code (10 atoms): 66 s on 4 vCPUs (AMD EPYC).", "CCSD(T) in a triple-zeta basis, and MP2 in a quadruple-zeta one, in the DFT code (20 atoms): 388 s on 16 vCPUs (AMD EPYC).", "CCSD(T) in a triple-zeta basis, and MP2 in a quadruple-zeta one, in the DFT code (10 atoms): 23 s on 8 vCPUs (AMD EPYC)."]}